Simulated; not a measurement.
{"material": "amorphous SiO₂/largely crystalline HfO₂ with an oxide layer of 50% Ca and 50% Ta", "family": "dipole layers between amorphous silica and largely crystalline hafnia", "design": {"dopant": "Ta", "codopant": "Ca", "share": 50}, "added_cations_1e14_per_cm2": {"Ca": 3.63, "Ta": 3.63}, "method": "Learned potentials made this structure. NEP89 quenched the two films, and PET-MAD relaxed them, and then, with every mass set to 25 u, melted the middle of the stack at 5000 K, held it at 3200 K for 4.5 ps, cooled it to 1400 K in 9 ps and then to 100 K, and relaxed it. r²SCAN at 500 eV (PAW, Γ point, dipole correction) then relaxed it for up to 12 steps, towards 0.12 eV/Å. Atoms tagged 0 stayed where the potentials put them, and those tagged 2 moved as one body. The undoped stacks' and crystalline oxides' values were calculated beforehand in the DFT code, with the same PAW files. A threshold shift is the vacuum step of a blank, which is the same stack with a layer of HfO₂, less this stack's.", "check_against_measurements": "This method missed its check: for six elements, differences between mean shifts were 0.32 V off, where 0.25 was allowed and predicting no change gives 0.44. That supports a large change's direction, and not its size. The other quantities are unchecked. No measured shift was compared for Ca.", "limits": "There is no silicon channel, gate metal or fixed charge, and the layer was put at the interface by hand. The potentials have no explicit long-range electrostatics. PET-MAD's energies favour large dipoles more than r²SCAN's do, so it probably exaggerates differences between layers. The slab's free faces can set its gap. The melt's height is fixed by an assumed volume for each oxide, which the added thickness mostly repeats.", "note": "This is one small glass. Its step scatters from glass to glass by 0.6 to 1.2 V, depending on the layer, so only the mean of many is a prediction. A state's shares are as the DFT code divides it among the atoms, and another division would give other shares.", "zero_of_the_shifts": "The blank only adds HfO₂ to HfO₂, which should shift nothing, yet its vacuum step lies 0.26 ± 0.05 V from that of the stack with no layer, for an unknown cause. So the zero of these shifts is unsure by about that much, and those from the blank were mostly more negative than the measured ones.", "threshold_shift_of_all_cells_V": {"mean": -0.554, "standard_error": 0.076, "cells": 128, "mean_from_the_stack_with_no_layer": -0.289}, "r2SCAN": {"vacuum_step_hafnia_less_silica_eV": 0.788, "slab_gap_eV": 2.964, "highest_filled_state_shares": {"Si": 0.0, "O": 0.94, "Hf": 0.06, "Ta": 0.0, "Ca": 0.0}, "lowest_empty_state_shares": {"Si": 0.04, "O": 0.43, "Hf": 0.0, "Ta": 0.51, "Ca": 0.02}, "threshold_shift_V": -2.314, "largest_force_left_eV_per_angstrom": 0.113, "dopants": {"Ca": {"effective_coordination_number": 4.03, "oxygen_bond_angstrom": 2.289, "share_of_its_oxygens_on_Si": 0.57, "share_of_its_oxygens_on_Hf": 0.43}, "Ta": {"effective_coordination_number": 4.47, "oxygen_bond_angstrom": 1.908, "share_of_its_oxygens_on_Si": 0.47, "share_of_its_oxygens_on_Hf": 0.47}}, "Si_O_Si_bridges": 40, "oxygens_on_one_Si": 16, "O_O_bonds": 0}, "structure_from_the_learned_potentials": {"cell_angstrom": [10.5, 10.5, 30.0], "elements": "Si Si O O Si O Si O Si Si O O O O O O Si O O Si O O Si O O O O O Si O O O O Si O O Si Si O O Si O Si Si O O Si Si O O O O O O Si O O O O O O O Si O O Si O Si Si O O Si O O O Hf Hf O Hf Hf O Hf Hf O O O O O O Hf O O O O O O O O O Hf Hf O O O Hf Hf O O O Hf O O O O Hf O Hf O O Hf Hf O Hf Hf Hf Hf O O O O O Hf O Hf O O O O O Hf O O O Hf Ta Ca Ca O Ta Ca O O Ta O O O O O O Ta Ca O O O O O", "tags": "1010111100011110001000011011000000011001111000111010100111000110000100011122122211121221221112212221211211121222212111221211212111222211212111221111111111111111111111", "positions_angstrom": [[1.447, 2.168, 12.648], [3.743, 7.962, 6.526], [8.581, 4.393, 11.819], [6.683, 7.696, 8.421], [9.911, 5.037, 11.098], [1.259, 7.871, 9.844], [5.652, 9.442, 12.525], [2.725, 5.631, 9.605], [7.82, 4.75, 7.579], [2.595, 2.684, 7.856], [5.491, 1.182, 6.692], [1.968, 0.635, 12.897], [5.437, 5.389, 13.48], [4.439, 10.194, 13.224], [5.786, 9.923, 10.943], [7.615, 5.301, 9.098], [2.109, 6.927, 8.836], [10.08, 1.79, 8.692], [6.3, 6.49, 10.925], [6.416, 6.373, 9.306], [4.412, 10.348, 8.654], [3.906, 3.559, 8.175], [4.159, 0.345, 7.118], [7.724, 6.516, 13.296], [5.438, 7.869, 12.878], [9.396, 4.462, 7.416], [5.514, 2.573, 12.533], [4.125, 1.418, 10.68], [6.806, 7.455, 6.809], [1.114, 6.364, 7.704], [6.284, 1.548, 9.189], [2.072, 2.208, 9.292], [2.573, 7.153, 5.674], [4.028, 4.717, 9.296], [5.128, 5.672, 8.643], [0.102, 4.036, 10.023], [10.127, 7.876, 9.881], [6.64, 1.864, 7.624], [7.368, 5.939, 6.554], [2.845, 3.041, 12.322], [7.283, 8.046, 17.991], [1.44, 6.147, 17.181], [0.722, 9.523, 14.995], [9.496, 8.738, 6.881], [3.752, 9.564, 6.226], [1.523, 3.654, 7.182], [3.089, 0.194, 14.0], [0.556, 2.476, 9.819], [4.601, 4.036, 10.63], [0.493, 5.216, 5.486], [0.68, 2.919, 13.796], [6.892, 3.44, 7.346], [7.992, 7.208, 16.79], [9.544, 8.254, 8.442], [1.056, 6.641, 6.112], [9.625, 6.427, 10.326], [9.493, 8.982, 10.894], [0.559, 1.893, 11.294], [3.296, 7.754, 8.091], [2.926, 1.389, 6.965], [8.011, 1.134, 7.226], [0.428, 0.498, 15.57], [4.246, 2.754, 11.581], [10.473, 7.84, 5.929], [5.292, 7.533, 6.194], [9.605, 1.288, 7.198], [10.063, 10.273, 6.816], [5.159, 0.503, 9.898], [0.107, 3.94, 6.478], [7.954, 8.522, 6.339], [10.096, 2.412, 6.09], [6.197, 6.432, 12.566], [2.928, 1.296, 20.233], [6.928, 3.539, 18.069], [1.917, 4.029, 22.697], [8.637, 0.528, 24.079], [8.916, 0.812, 20.765], [4.635, 7.534, 22.503], [3.39, 0.53, 24.088], [6.051, 2.28, 22.978], [5.899, 9.602, 15.658], [1.841, 8.579, 19.289], [1.401, 1.701, 19.113], [9.888, 4.032, 22.492], [1.378, 10.19, 18.161], [9.887, 0.531, 22.496], [4.686, 2.283, 24.455], [9.982, 6.239, 15.031], [4.636, 0.534, 22.5], [0.804, 5.78, 22.978], [0.338, 2.21, 20.882], [9.887, 0.638, 19.131], [5.853, 9.322, 20.87], [9.885, 7.531, 22.493], [1.916, 7.532, 22.698], [8.234, 1.162, 16.441], [9.934, 2.283, 24.453], [7.494, 9.281, 24.502], [7.494, 5.776, 24.507], [8.57, 3.239, 16.878], [6.051, 9.28, 22.98], [8.372, 2.785, 20.283], [4.549, 4.131, 19.14], [2.244, 2.28, 24.514], [9.277, 7.482, 20.501], [9.865, 0.045, 17.264], [7.435, 7.547, 19.5], [2.245, 9.281, 24.513], [0.799, 8.965, 20.833], [3.389, 7.53, 24.09], [7.166, 0.53, 22.687], [4.636, 4.038, 22.503], [1.916, 0.53, 22.7], [7.805, 9.619, 17.746], [0.803, 2.28, 22.982], [5.897, 2.194, 20.814], [6.677, 4.044, 20.08], [5.838, 5.832, 20.808], [9.935, 9.276, 24.453], [8.64, 7.527, 24.079], [10.057, 4.167, 20.395], [7.493, 2.278, 24.502], [4.686, 0.492, 20.369], [5.141, 7.603, 20.012], [0.802, 9.279, 22.981], [4.7, 2.832, 17.649], [7.166, 4.03, 22.688], [9.482, 4.951, 17.499], [8.633, 9.376, 20.801], [3.198, 6.767, 19.279], [7.163, 7.528, 22.695], [3.389, 4.03, 24.089], [9.935, 5.778, 24.45], [8.639, 4.028, 24.078], [0.387, 5.933, 20.885], [2.316, 9.371, 14.687], [4.686, 5.781, 24.464], [5.823, 2.078, 16.04], [2.243, 5.781, 24.509], [2.788, 5.032, 18.365], [1.296, 3.933, 19.161], [8.421, 5.344, 20.269], [4.688, 9.283, 24.459], [6.049, 5.778, 22.986], [6.454, 0.413, 16.759], [7.355, 2.665, 11.316], [5.955, 7.382, 15.491], [10.24, 9.36, 13.677], [8.94, 9.88, 12.442], [1.543, 2.494, 15.811], [8.73, 1.095, 12.058], [5.646, 7.852, 17.903], [10.152, 6.631, 16.976], [10.222, 7.663, 18.659], [2.8, 2.257, 17.741], [3.656, 9.207, 19.79], [3.374, 1.47, 14.904], [8.458, 3.95, 14.954], [0.131, 5.448, 12.507], [9.121, 5.247, 13.742], [4.707, 3.435, 14.465], [10.306, 2.276, 17.349], [3.819, 4.344, 16.577], [7.194, 9.599, 13.074], [0.023, 8.642, 16.193], [5.389, 0.817, 18.331]]}, "structure_after_r2SCAN": {"cell_angstrom": [10.5, 10.5, 30.0], "elements": "Si Si O O Si O Si O Si Si O O O O O O Si O O Si O O Si O O O O O Si O O O O Si O O Si Si O O Si O Si Si O O Si Si O O O O O O Si O O O O O O O Si O O Si O Si Si O O Si O O O Hf Hf O Hf Hf O Hf Hf O O O O O O Hf O O O O O O O O O Hf Hf O O O Hf Hf O O O Hf O O O O Hf O Hf O O Hf Hf O Hf Hf Hf Hf O O O O O Hf O Hf O O O O O Hf O O O Hf Ta Ca Ca O Ta Ca O O Ta O O O O O O Ta Ca O O O O O", "tags": "1010111100011110001000011011000000011001111000111010100111000110000100011122122211121221221112212221211211121222212111221211212111222211212111221111111111111111111111", "positions_angstrom": [[1.46, 2.248, 12.62], [3.743, 7.962, 6.526], [8.649, 4.452, 11.834], [6.683, 7.696, 8.421], [9.967, 5.063, 11.099], [1.273, 7.892, 9.829], [5.682, 9.511, 12.558], [2.724, 5.627, 9.597], [7.82, 4.75, 7.579], [2.595, 2.684, 7.856], [5.491, 1.182, 6.692], [2.054, 0.75, 12.883], [5.613, 5.421, 13.413], [4.483, 10.273, 13.259], [5.776, 9.949, 10.954], [7.615, 5.301, 9.098], [2.109, 6.927, 8.836], [10.08, 1.79, 8.692], [6.329, 6.578, 10.905], [6.416, 6.373, 9.306], [4.412, 10.348, 8.654], [3.906, 3.559, 8.175], [4.159, 0.345, 7.118], [7.861, 6.691, 13.178], [5.485, 7.936, 12.892], [9.396, 4.462, 7.416], [5.468, 2.596, 12.561], [4.122, 1.449, 10.67], [6.806, 7.455, 6.809], [1.114, 6.364, 7.704], [6.284, 1.548, 9.189], [2.072, 2.208, 9.292], [2.573, 7.153, 5.674], [4.028, 4.717, 9.296], [5.128, 5.672, 8.643], [0.132, 4.036, 10.02], [10.138, 7.883, 9.884], [6.64, 1.864, 7.624], [7.368, 5.939, 6.554], [2.802, 3.15, 12.205], [7.368, 8.329, 18.007], [1.515, 6.367, 17.105], [0.751, 9.749, 14.999], [9.496, 8.738, 6.881], [3.752, 9.564, 6.226], [1.523, 3.654, 7.182], [3.151, 0.343, 14.02], [0.557, 2.473, 9.827], [4.647, 4.044, 10.61], [0.493, 5.216, 5.486], [0.687, 3.031, 13.742], [6.892, 3.44, 7.346], [8.047, 7.465, 16.812], [9.544, 8.254, 8.442], [1.056, 6.641, 6.112], [9.661, 6.414, 10.264], [9.52, 8.966, 10.915], [0.558, 1.875, 11.292], [3.296, 7.754, 8.091], [2.926, 1.389, 6.965], [8.011, 1.134, 7.226], [0.459, 0.73, 15.543], [4.234, 2.787, 11.577], [10.473, 7.84, 5.929], [5.292, 7.533, 6.194], [9.605, 1.288, 7.198], [10.063, 10.273, 6.816], [5.156, 0.521, 9.906], [0.107, 3.94, 6.478], [7.954, 8.522, 6.339], [10.096, 2.412, 6.09], [6.312, 6.54, 12.558], [3.05, 1.639, 20.144], [7.018, 3.827, 18.081], [2.018, 4.365, 22.699], [8.737, 0.864, 24.081], [9.013, 1.135, 20.775], [4.736, 7.87, 22.506], [3.491, 0.866, 24.091], [6.152, 2.616, 22.981], [5.954, 9.857, 15.671], [1.951, 8.909, 19.278], [1.49, 2.078, 19.094], [9.988, 4.368, 22.495], [1.468, 10.523, 18.132], [9.987, 0.867, 22.499], [4.787, 2.62, 24.457], [10.049, 6.489, 14.993], [4.736, 0.87, 22.503], [0.904, 6.116, 22.981], [0.459, 2.542, 20.869], [9.972, 0.973, 19.128], [5.951, 9.649, 20.868], [9.986, 7.868, 22.496], [2.017, 7.868, 22.701], [8.305, 1.444, 16.474], [10.035, 2.619, 24.455], [7.595, 9.617, 24.505], [7.594, 6.112, 24.51], [8.66, 3.503, 16.897], [6.152, 9.616, 22.983], [8.474, 3.11, 20.284], [4.667, 4.48, 19.156], [2.344, 2.617, 24.516], [9.366, 7.801, 20.512], [9.939, 0.322, 17.296], [7.518, 7.867, 19.522], [2.345, 9.617, 24.516], [0.917, 9.298, 20.813], [3.489, 7.866, 24.093], [7.266, 0.866, 22.689], [4.737, 4.374, 22.505], [2.017, 0.866, 22.703], [7.89, 9.897, 17.747], [0.904, 2.616, 22.984], [6.0, 2.51, 20.804], [6.778, 4.375, 20.109], [5.933, 6.164, 20.822], [10.036, 9.613, 24.455], [8.74, 7.863, 24.082], [10.157, 4.502, 20.411], [7.593, 2.614, 24.504], [4.791, 0.817, 20.384], [5.22, 7.919, 20.053], [0.903, 9.616, 22.984], [4.864, 3.183, 17.673], [7.267, 4.366, 22.691], [9.541, 5.23, 17.486], [8.746, 9.702, 20.785], [3.278, 7.077, 19.215], [7.263, 7.864, 22.697], [3.489, 4.366, 24.092], [10.035, 6.114, 24.452], [8.74, 4.364, 24.08], [0.48, 6.269, 20.883], [2.353, 9.564, 14.74], [4.786, 6.117, 24.467], [5.914, 2.346, 16.035], [2.343, 6.117, 24.512], [2.903, 5.311, 18.332], [1.372, 4.274, 19.163], [8.517, 5.671, 20.253], [4.788, 9.619, 24.462], [6.149, 6.114, 22.988], [6.528, 0.671, 16.768], [7.334, 2.791, 11.413], [5.859, 7.602, 15.677], [10.294, 9.566, 13.66], [8.961, 9.956, 12.416], [1.591, 2.687, 15.767], [8.707, 1.128, 11.901], [5.724, 8.16, 17.916], [10.24, 6.9, 16.974], [10.319, 7.934, 18.642], [2.884, 2.773, 17.698], [3.744, 9.523, 19.814], [3.432, 1.655, 14.872], [8.558, 4.166, 14.953], [0.227, 5.543, 12.459], [9.234, 5.434, 13.74], [4.809, 3.616, 14.49], [10.41, 2.559, 17.323], [4.122, 4.74, 16.559], [7.225, 9.694, 13.08], [0.06, 8.883, 16.199], [5.478, 1.129, 18.33]]}, "run_times": ["melt and quench of 2 cells with the learned potential PET-MAD, 64 runs (166 atoms): 2,098 to 5,606 s each on 4 vCPUs (AMD EPYC, Intel Xeon).", "r²SCAN relaxation, 128 runs (166 atoms): 123 to 838 s each on 16 vCPUs (AMD EPYC, Intel Xeon).", "HSE06 single point, 4 runs (166 atoms): 647 to 908 s each on 16 vCPUs (AMD EPYC, Intel Xeon)."]}